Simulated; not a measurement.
{"formula": "LaPdGe2", "space_group": "Cmcm", "property": "Raman spectrum", "method": {"name": "harmonic modes at Γ, from force constants by perturbation theory in r²SCAN", "program": "The DFT code, with our own scripts for the modes and their symmetries", "known_error": "In our tests on 8 metals, half of 23 measured Raman lines were met within 2.1%, but three were 13 to 15% off."}, "notes": ["Only a few kinds of bond are examined in naming a mode's motion, so it may also stretch others.", "The lines' areas aren't calculated.", "The k-points can move a metal's low modes far: in our tests a denser mesh raised one by half in one metal, and made a large imaginary one real in another."], "caution": "Some of these results are doubtful; see the notes after them.", "structure": {"cell": {"a": 4.408, "b": 17.434, "c": 4.407}, "sites": [["La", "4c", 0, 0.1082, 0.25], ["Pd", "4c", 0, 0.3217, 0.25], ["Ge", "4c", 0, 0.4635, 0.25], ["Ge", "4c", 0, 0.7496, 0.25]], "relaxed_in": "r²SCAN", "starting_structure": "a calculated one from the Open Quantum Materials Database"}, "values": {"lines_allowed_by_symmetry": 12, "strongest_line_cm-1": null, "strongest_line_percent_of_area": null, "strongest_line_efficiency_1e-9_per_cm_per_sr": null, "total_efficiency_1e-9_per_cm_per_sr": null, "lines": [{"frequency_cm-1": 64, "symmetry": "B1g", "kinetic_energy_and_motion": "Ge 68%, Pd 24%"}, {"frequency_cm-1": 73, "symmetry": "B1g", "kinetic_energy_and_motion": "Pd 43%, Ge 41%, La 16%"}, {"frequency_cm-1": 74, "symmetry": "B3g", "kinetic_energy_and_motion": "Pd 65%, Ge 30%"}, {"frequency_cm-1": 90, "symmetry": "B3g", "kinetic_energy_and_motion": "La 92%"}, {"frequency_cm-1": 103, "symmetry": "Ag", "kinetic_energy_and_motion": "La 96%"}, {"frequency_cm-1": 103, "symmetry": "B1g", "kinetic_energy_and_motion": "La 73%, Ge 27%"}, {"frequency_cm-1": 135, "symmetry": "Ag", "kinetic_energy_and_motion": "Pd 79%, Ge 18%"}, {"frequency_cm-1": 158, "symmetry": "Ag", "kinetic_energy_and_motion": "Ge 99%; stretches Pd–Ge"}, {"frequency_cm-1": 189, "symmetry": "B3g", "kinetic_energy_and_motion": "Ge 98%; stretches Ge–Ge"}, {"frequency_cm-1": 210, "symmetry": "B1g", "kinetic_energy_and_motion": "Ge 65%, Pd 33%; stretches Pd–Ge"}, {"frequency_cm-1": 215, "symmetry": "B3g", "kinetic_energy_and_motion": "Ge 65%, Pd 33%; stretches Pd–Ge"}, {"frequency_cm-1": 234, "symmetry": "Ag", "kinetic_energy_and_motion": "Ge 81%, Pd 18%; stretches Pd–Ge"}], "optical_modes_by_where_symmetry_allows_them": {"Raman": "4Ag + 4B1g + 4B3g", "infrared": "3B1u + 3B2u + 3B3u"}}, "ground_state": {"method": "r²SCAN", "program": "dft", "energy_above_hull_meV_per_atom": 0, "magnetic_order": "none"}, "notes_on_the_results": {"notes": ["In r²SCAN the crystal has no gap, so any laser would be in resonance.", "A separate calculation of its harmonic spectrum, by frozen waves, found no imaginary mode at its own wavevectors.", "The remaining notes are on the crystal's structure and ground state.", "Learned potentials relaxed some other structures of this formula and put them higher, and DFT didn't calculate them, so one may still be lower."]}, "run_times": {"this_property": ["r²SCAN DFPT Γ-point phonons with their ground state (8 atoms, 512 k-points): 13 min on 16 vCPUs (AMD EPYC)."]}}